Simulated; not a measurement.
{"formula": "Mn3Cr2V(PO4)6", "space_group": "P1", "property": "magnetic ground state among collinear orders", "method": {"name": "r²SCAN+U (U = 1.7 eV on Mn, 1 eV on Cr and 1 eV on V)", "program": "dft", "known_error": "On oxides and halides with a U in our tests, it told rightly whether a magnet has a net moment or is an antiferromagnet in 158 of 184, missed measured ordered moments by 0.3 μB on average, and gave an order to 10 of 11 that really have none. Its competing phases and elements may have used any of our builds. Put on one zero, their energies agreed within 0.13 meV per atom in nine of ten, but about one magnetic run in fifty ended in another state."}, "notes": ["The moments are spins alone, and a site's is that within a sphere whose radius is about 0.4 of its atom's shortest bond.", "A label such as Mn1 counts that element's sites, in the structure's order.", "In our tests on oxides, the gap in r²SCAN with a U missed measured ones by 0.5 eV on average, and was about as often too wide as too narrow.", "With a U, an order of the d orbitals can distort a crystal far more than it really does."], "caution": "Some of these results are doubtful; see the notes after them.", "structure": {"cell": {"a": 8.24, "b": 8.243, "c": 8.383, "alpha": 62.2, "beta": 62.35, "gamma": 62.45}, "sites": [["Mn", "1a", 0, 0, 0], ["Mn", "1a", 0.2049, 0.206, 0.2073], ["Mn", "1a", 0.4904, 0.5073, 0.498], ["Cr", "1a", 0.3525, 0.3552, 0.3562], ["Cr", "1a", 0.847, 0.8585, 0.8536], ["V", "1a", 0.7042, 0.7056, 0.7131], ["P", "1a", 0.1025, 0.8052, 0.4166], ["P", "1a", 0.2982, 0.6095, 0.9088], ["P", "1a", 0.4051, 0.1102, 0.8018], ["P", "1a", 0.6066, 0.9024, 0.307], ["P", "1a", 0.8001, 0.4037, 0.104], ["P", "1a", 0.8927, 0.3111, 0.6028], ["O", "1a", 0.0355, 0.8496, 0.2586], ["O", "1a", 0.0941, 0.3105, 0.4586], ["O", "1a", 0.0957, 0.772, 0.924], ["O", "1a", 0.1703, 0.9516, 0.4024], ["O", "1a", 0.2434, 0.0411, 0.8451], ["O", "1a", 0.2605, 0.5987, 0.4285], ["O", "1a", 0.2965, 0.4637, 0.1079], ["O", "1a", 0.3281, 0.5397, 0.7591], ["O", "1a", 0.3845, 0.1752, 0.9503], ["O", "1a", 0.4213, 0.2627, 0.5977], ["O", "1a", 0.4567, 0.1033, 0.306], ["O", "1a", 0.4602, 0.6934, 0.8462], ["O", "1a", 0.533, 0.75, 0.3363], ["O", "1a", 0.5949, 0.415, 0.2486], ["O", "1a", 0.6091, 0.9477, 0.7787], ["O", "1a", 0.688, 0.8381, 0.4661], ["O", "1a", 0.7352, 0.3664, 0.5243], ["O", "1a", 0.7606, 0.9229, 0.1034], ["O", "1a", 0.7773, 0.6099, 0.9454], ["O", "1a", 0.8363, 0.4621, 0.6947], ["O", "1a", 0.8565, 0.2433, 0.0283], ["O", "1a", 0.9022, 0.1067, 0.7501], ["O", "1a", 0.9417, 0.7767, 0.6194], ["O", "1a", 0.9457, 0.3824, 0.1758]], "relaxed_in": "r²SCAN+U (U = 1.7 eV on Mn, 1 eV on Cr and 1 eV on V)", "starting_structure": "a calculated one from the Materials Project"}, "values": {"magnetic_order": "ferrimagnetic", "kind_of_order_is_decided_in_this_method": false, "net_moment_μB_per_formula_unit": 4.0, "magnetisation_T": 0.11, "site_moments_μB": {"Mn1": -3.29, "Mn2": 4.06, "Mn3": -3.29, "Cr1": 2.46, "Cr2": 2.51, "V": 0.85, "O8": -0.04, "O1": -0.04}, "list_of_orders": [{"order": "the ground state's order (spins opposed in all of the Cr1–Mn3 pairs at 2.88 Å, none of the Cr2–V pairs at 2.90 Å, all of the Cr2–Mn1 pairs at 2.94 Å and all of the Mn3–V pairs at 4.17 Å)", "energy_meV_per_magnetic_atom": -1.8}, {"order": "spins opposed in all of the Cr1–Mn3 pairs at 2.88 Å, all of the Cr2–V pairs at 2.90 Å, all of the Cr2–Mn1 pairs at 2.94 Å and all of the Mn3–V pairs at 4.17 Å", "energy_meV_per_magnetic_atom": -1.4}, {"order": "spins opposed in all of the Cr1–Mn3 pairs at 2.88 Å, all of the Cr2–V pairs at 2.90 Å, none of the Cr2–Mn1 pairs at 2.94 Å and all of the Mn3–V pairs at 4.17 Å", "energy_meV_per_magnetic_atom": -1.2}, {"order": "Cr opposed to Mn and V (spins opposed in all of the Cr1–Mn3 pairs at 2.88 Å, all of the Cr2–V pairs at 2.90 Å, all of the Cr2–Mn1 pairs at 2.94 Å and none of the Mn3–V pairs at 4.17 Å)", "energy_meV_per_magnetic_atom": -0.8}, {"order": "parallel spins", "energy_meV_per_magnetic_atom": 0}, {"order": "Cr and V opposed to Mn (spins opposed in all of the Cr1–Mn3 pairs at 2.88 Å, none of the Cr2–V pairs at 2.90 Å, all of the Cr2–Mn1 pairs at 2.94 Å and all of the Mn3–V pairs at 4.17 Å)", "energy_meV_per_magnetic_atom": 2.8}, {"order": "Mn and Cr opposed to V (spins opposed in none of the Cr1–Mn3 pairs at 2.88 Å, all of the Cr2–V pairs at 2.90 Å, none of the Cr2–Mn1 pairs at 2.94 Å and all of the Mn3–V pairs at 4.17 Å)", "energy_meV_per_magnetic_atom": 3.8}]}, "ground_state": {"method": "r²SCAN+U", "program": "dft", "energy_above_hull_meV_per_atom": 90}, "notes_on_the_results": {"notes": ["By their coarse meshes of k-points, the list's energies can be several meV off.", "The crystal's relaxation began in space group R3 with 36 atoms in the primitive cell, and didn't keep that symmetry.", "The magnetic order is undecided, since the lowest states are too close to rank with confidence. One of them has opposed spins and no net moment, and the values are for another. Spins are opposed in all of the Cr1–Mn3 pairs at 2.87 Å and in none of the Cr2–V pairs at 2.90 Å.", "No state is clearly lower than this one, of those found from 88 collinear starts. The list's distances and energies, per Mn or Cr or V atom, are from rougher runs with fewer k-points, on the structure relaxed from parallel spins. With the two compared states relaxed and with the full k-points, this state lies 2.0 meV per Mn or Cr or V atom below parallel spins. The gap depends on the order: in r²SCAN+U and on the same k-points, another state, with opposed spins and no net moment, has a gap that is 0.14 eV wider. The list leaves out further states, from −0.3 up.", "The electrons with a U may settle in several states, and this is the lowest that a search found in this cell. The orbitals with a U have less symmetry than the starting structure, and the atoms were free to follow."]}}